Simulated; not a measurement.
{"material": "amorphous SiO₂/largely crystalline HfO₂ with an oxide layer of 50% Al and 50% Tm", "family": "dipole layers between amorphous silica and largely crystalline hafnia", "design": {"dopant": "Tm", "codopant": "Al", "share": 50}, "added_cations_1e14_per_cm2": {"Al": 3.63, "Tm": 3.63}, "method": "Learned potentials made this structure. NEP89 quenched the two films, and PET-MAD relaxed them, and then, with every mass set to 25 u, melted the middle of the stack at 5000 K, held it at 3200 K for 4.5 ps, cooled it to 1400 K in 9 ps and then to 100 K, and relaxed it. r²SCAN in our DFT code at 500 eV (PAW, Γ point, dipole correction) then relaxed it for up to 12 steps, towards 0.12 eV/Å. Atoms tagged 0 stayed where the potentials put them, and those tagged 2 moved as one body. The undoped stacks' and crystalline oxides' values were calculated beforehand in our DFT code, with the same PAW files. A threshold shift is the vacuum step of a blank, which is the same stack with a layer of HfO₂, less this stack's. The learned potential is poor for open 4f shells, so it melted Lu in place of Tm, and only the DFT relaxation tells the two apart. There Tm is trivalent, with its 4f electrons held in the core, so their levels are left out of the gap.", "check_against_measurements": "This method missed its check: for six elements, differences between mean shifts were 0.32 V off, where 0.25 was allowed and predicting no change gives 0.44. That supports a large change's direction, and not its size. The other quantities are unchecked. Measured with Al alone, in other stacks: +40 mV for each 10¹⁴/cm² (Suarez-Segovia et al., IEEE Electron Device Letters), and +0.12 V for 0.56 nm of its oxide (Zheng et al., IEEE Transactions on Electron Devices, 2022). No measured shift was compared for Tm.", "limits": "There is no silicon channel, gate metal or fixed charge, and the layer was put at the interface by hand. The potentials have no explicit long-range electrostatics. PET-MAD's energies favour large dipoles more than r²SCAN's do, so it probably exaggerates differences between layers. The slab's free faces can set its gap. The melt's height is fixed by an assumed volume for each oxide, which the added thickness mostly repeats.", "note": "This is one small glass. Its step scatters from glass to glass by 0.6 to 1.2 V, depending on the layer, so only the mean of many is a prediction. A state's shares are as our DFT code divides it among the atoms, and another division would give other shares.", "caution": "Some of these results are doubtful; see the notes after them.", "zero_of_the_shifts": "The blank only adds HfO₂ to HfO₂, which should shift nothing, yet its vacuum step lies 0.26 ± 0.05 V from that of the stack with no layer, for an unknown cause. So the zero of these shifts is unsure by about that much, and those from the blank were mostly more negative than the measured ones. This layer's mean shift is negative from the blank and positive from the stack with no layer, so the calculation doesn't show which way it moves a threshold.", "threshold_shift_of_all_cells_V": {"mean": -0.088, "standard_error": 0.086, "cells": 127, "mean_from_the_stack_with_no_layer": 0.173}, "r2SCAN": {"vacuum_step_hafnia_less_silica_eV": -0.753, "slab_gap_eV": 4.034, "highest_filled_state_shares": {"Si": 0.0, "O": 0.95, "Hf": 0.03, "Al": 0.01, "Tm": 0.01}, "lowest_empty_state_shares": {"Si": 0.0, "O": 0.38, "Hf": 0.62, "Al": 0.0, "Tm": 0.0}, "threshold_shift_V": -1.16, "largest_force_left_eV_per_angstrom": 0.115, "dopants": {"Al": {"effective_coordination_number": 4.26, "oxygen_bond_angstrom": 1.792, "share_of_its_oxygens_on_Si": 0.4, "share_of_its_oxygens_on_Hf": 0.53}, "Tm": {"effective_coordination_number": 5.54, "oxygen_bond_angstrom": 2.218, "share_of_its_oxygens_on_Si": 0.52, "share_of_its_oxygens_on_Hf": 0.57}}, "Si_O_Si_bridges": 40, "oxygens_on_one_Si": 16, "O_O_bonds": 0}, "structure_from_the_learned_potentials": {"cell_angstrom": [10.5, 10.5, 29.0], "elements": "Si Si O O O O Si Si O Si Si Si O O Si O O O O O Si Si Si O Si Si O O Si Si O Si O O O O O Si Si O O O O O O O O O O O Si O Si O O O Si O O O Si O O O O O O O O Si Si O O O O O O O O Hf Hf O Hf Hf O O Hf O O Hf Hf O O O Hf O O O O O O O Hf O O Hf Hf Hf Hf O O Hf Hf O O O Hf Hf O O O O O O Hf O O Hf Hf O O O O Hf O O Hf O O O Hf O Hf O Al O Al O O Al O Tm Al O O O O Tm O O O O Tm Tm", "tags": "01010001011101111101010101100000111011110001101110110101101000011001101012222211222222211221121212121111111222211221222111212212121221111122111111111111111111111111", "positions_angstrom": [[0.085, 1.847, 6.388], [1.022, 8.089, 9.39], [5.733, 1.923, 9.05], [3.547, 4.42, 12.508], [9.48, 2.924, 5.756], [9.494, 8.159, 6.327], [8.336, 3.964, 6.383], [10.215, 9.807, 11.141], [6.788, 7.422, 6.098], [3.324, 3.223, 11.527], [6.814, 1.966, 10.249], [9.488, 9.426, 18.7], [6.843, 3.628, 5.809], [0.343, 5.129, 13.735], [4.638, 8.324, 11.331], [6.21, 3.325, 13.652], [8.105, 6.814, 11.02], [0.039, 0.866, 10.8], [8.656, 5.58, 6.279], [6.826, 9.419, 15.666], [0.212, 9.227, 6.679], [0.283, 2.394, 11.226], [4.4, 2.756, 8.655], [1.822, 2.676, 11.42], [8.275, 7.118, 6.759], [8.851, 7.559, 9.791], [1.072, 8.955, 10.766], [4.267, 8.167, 5.316], [3.259, 9.254, 6.066], [3.869, 7.798, 8.435], [1.657, 8.867, 5.955], [5.261, 3.991, 6.07], [7.858, 7.467, 17.756], [6.138, 5.685, 12.446], [3.673, 7.375, 12.107], [4.216, 2.88, 5.444], [6.216, 8.316, 11.92], [2.37, 1.978, 15.844], [7.141, 6.995, 12.305], [3.754, 3.402, 9.964], [1.594, 2.156, 5.838], [10.28, 0.24, 6.192], [2.362, 7.375, 8.862], [4.778, 8.014, 9.744], [9.705, 9.731, 12.642], [8.092, 7.309, 8.38], [8.252, 1.704, 9.585], [4.191, 1.961, 12.134], [6.684, 3.398, 11.018], [3.715, 9.208, 7.637], [6.818, 4.165, 12.437], [9.006, 9.138, 10.207], [5.203, 6.975, 5.995], [8.578, 0.449, 14.751], [8.313, 3.641, 7.964], [3.95, 2.402, 15.563], [5.029, 0.623, 12.149], [0.012, 2.103, 7.989], [10.359, 6.965, 9.578], [4.516, 6.73, 7.435], [3.172, 1.799, 6.115], [5.078, 5.465, 5.37], [3.427, 1.845, 7.726], [10.126, 2.705, 12.704], [10.086, 3.39, 10.139], [3.462, 0.288, 5.559], [4.916, 3.97, 7.682], [0.034, 0.189, 19.136], [6.506, 0.824, 11.435], [9.313, 2.744, 8.857], [9.629, 4.165, 13.412], [0.502, 9.185, 8.297], [7.341, 0.925, 18.16], [4.358, 4.233, 21.871], [1.882, 2.477, 23.629], [4.691, 5.982, 23.683], [9.94, 2.475, 23.683], [1.882, 5.98, 23.63], [9.027, 3.495, 14.734], [7.778, 3.619, 16.367], [3.248, 9.479, 22.156], [7.13, 9.481, 23.627], [5.836, 7.728, 23.257], [0.584, 4.224, 23.258], [4.358, 0.73, 21.872], [1.83, 7.73, 21.67], [0.583, 7.726, 23.257], [5.723, 5.834, 19.546], [4.242, 9.901, 11.523], [0.586, 0.725, 23.259], [8.499, 9.478, 22.156], [9.186, 2.016, 16.691], [2.938, 6.002, 20.106], [9.61, 0.727, 21.871], [2.022, 0.958, 19.374], [7.081, 7.726, 21.67], [10.345, 8.036, 18.7], [1.882, 9.478, 23.629], [8.361, 9.37, 19.914], [7.132, 5.981, 23.63], [6.611, 1.861, 15.902], [2.786, 7.561, 17.885], [6.932, 4.227, 19.524], [8.698, 4.056, 18.191], [2.37, 1.608, 17.464], [3.919, 6.008, 16.994], [1.921, 4.281, 19.554], [3.247, 5.982, 22.156], [5.833, 0.728, 23.258], [4.69, 9.478, 23.683], [7.128, 2.478, 23.628], [4.142, 9.159, 18.157], [6.789, 7.469, 19.475], [9.941, 5.976, 23.681], [1.83, 4.229, 21.673], [9.066, 9.874, 17.238], [8.497, 2.476, 22.157], [8.498, 5.976, 22.156], [4.688, 2.482, 23.684], [1.692, 0.821, 14.994], [1.376, 3.261, 15.575], [0.522, 5.704, 19.3], [9.608, 4.224, 21.872], [8.218, 2.455, 20.128], [3.248, 2.481, 22.156], [7.08, 0.728, 21.672], [0.223, 5.736, 16.604], [5.833, 4.23, 23.259], [9.398, 1.934, 18.651], [7.078, 4.23, 21.673], [8.28, 6.0, 19.971], [1.831, 0.731, 21.671], [9.609, 7.727, 21.869], [6.737, 7.18, 15.877], [5.649, 9.181, 19.588], [5.347, 5.675, 15.618], [6.255, 0.701, 19.745], [5.662, 2.628, 19.786], [4.359, 7.73, 21.869], [9.94, 9.476, 23.682], [9.4, 6.073, 17.95], [5.085, 7.923, 14.556], [1.638, 7.466, 19.548], [2.588, 9.426, 19.724], [1.14, 5.024, 15.332], [4.326, 0.635, 18.853], [7.812, 0.386, 16.4], [0.633, 2.678, 19.276], [2.718, 5.853, 15.377], [5.126, 9.544, 15.107], [7.749, 7.44, 13.749], [4.098, 6.085, 13.684], [5.438, 2.112, 14.653], [8.371, 4.648, 12.538], [3.212, 4.38, 17.941], [6.161, 3.928, 17.607], [5.329, 7.561, 17.466], [4.495, 2.602, 17.914], [4.139, 10.012, 16.41], [8.012, 5.609, 16.138], [5.387, 0.405, 13.788], [3.039, 2.559, 20.05], [7.806, 9.629, 13.445], [10.258, 1.616, 14.756]]}, "structure_after_r2SCAN": {"cell_angstrom": [10.5, 10.5, 29.0], "elements": "Si Si O O O O Si Si O Si Si Si O O Si O O O O O Si Si Si O Si Si O O Si Si O Si O O O O O Si Si O O O O O O O O O O O Si O Si O O O Si O O O Si O O O O O O O O Si Si O O O O O O O O Hf Hf O Hf Hf O O Hf O O Hf Hf O O O Hf O O O O O O O Hf O O Hf Hf Hf Hf O O Hf Hf O O O Hf Hf O O O O O O Hf O O Hf Hf O O O O Hf O O Hf O O O Hf O Hf O Al O Al O O Al O Tm Al O O O O Tm O O O O Tm Tm", "tags": "01010001011101111101010101100000111011110001101110110101101000011001101012222211222222211221121212121111111222211221222111212212121221111122111111111111111111111111", "positions_angstrom": [[0.085, 1.847, 6.388], [1.023, 8.08, 9.387], [5.733, 1.923, 9.05], [3.562, 4.23, 12.555], [9.48, 2.924, 5.756], [9.494, 8.159, 6.327], [8.336, 3.964, 6.383], [10.26, 9.79, 11.191], [6.788, 7.422, 6.098], [3.35, 3.103, 11.506], [6.835, 1.867, 10.219], [9.493, 9.064, 18.425], [6.843, 3.628, 5.809], [0.462, 4.944, 13.724], [4.636, 8.158, 11.292], [6.335, 3.157, 13.701], [8.085, 6.616, 10.926], [0.033, 0.803, 10.675], [8.656, 5.58, 6.279], [6.85, 9.204, 15.507], [0.212, 9.227, 6.679], [0.32, 2.314, 11.15], [4.4, 2.756, 8.655], [1.872, 2.511, 11.338], [8.275, 7.118, 6.759], [8.85, 7.483, 9.804], [1.076, 8.906, 10.788], [4.267, 8.167, 5.316], [3.259, 9.254, 6.066], [3.869, 7.798, 8.435], [1.657, 8.867, 5.955], [5.261, 3.991, 6.07], [7.974, 7.24, 17.556], [6.16, 5.511, 12.42], [3.674, 7.164, 12.001], [4.216, 2.88, 5.444], [6.225, 8.14, 11.835], [2.273, 1.602, 15.609], [7.144, 6.816, 12.228], [3.776, 3.409, 9.965], [1.594, 2.156, 5.838], [10.28, 0.24, 6.192], [2.362, 7.375, 8.862], [4.826, 7.952, 9.697], [9.814, 9.914, 12.724], [8.092, 7.309, 8.38], [8.27, 1.655, 9.533], [4.266, 1.829, 12.034], [6.761, 3.244, 11.07], [3.715, 9.208, 7.637], [6.901, 4.028, 12.472], [8.98, 9.016, 10.425], [5.203, 6.975, 5.995], [8.213, 0.473, 14.503], [8.313, 3.641, 7.964], [3.817, 2.072, 15.247], [5.034, 0.45, 12.037], [0.012, 2.103, 7.989], [10.366, 6.948, 9.553], [4.516, 6.73, 7.435], [3.172, 1.799, 6.115], [5.078, 5.465, 5.37], [3.427, 1.845, 7.726], [10.159, 2.589, 12.618], [10.11, 3.369, 10.126], [3.462, 0.288, 5.559], [4.916, 3.97, 7.682], [-0.011, -0.163, 18.942], [6.512, 0.637, 11.308], [9.313, 2.744, 8.857], [9.718, 4.025, 13.41], [0.502, 9.185, 8.297], [7.211, 0.483, 17.993], [4.303, 3.859, 21.649], [1.827, 2.104, 23.407], [4.636, 5.609, 23.461], [9.886, 2.101, 23.462], [1.827, 5.606, 23.408], [9.088, 3.279, 14.672], [7.648, 3.409, 16.127], [3.193, 9.106, 21.934], [7.076, 9.107, 23.406], [5.781, 7.355, 23.036], [0.529, 3.851, 23.037], [4.303, 0.357, 21.65], [1.776, 7.356, 21.448], [0.528, 7.352, 23.036], [5.644, 5.596, 19.225], [4.209, 9.732, 11.473], [0.532, 0.352, 23.037], [8.444, 9.104, 21.934], [8.957, 1.712, 16.503], [2.913, 5.59, 19.904], [9.556, 0.353, 21.649], [1.979, 0.59, 19.132], [7.026, 7.352, 21.449], [10.414, 7.713, 18.395], [1.827, 9.104, 23.407], [8.382, 8.936, 19.66], [7.077, 5.607, 23.408], [6.325, 1.672, 15.927], [2.974, 7.083, 17.777], [6.811, 3.947, 19.303], [8.505, 3.733, 17.975], [2.354, 1.215, 17.212], [4.287, 5.495, 17.046], [1.884, 3.891, 19.318], [3.192, 5.608, 21.934], [5.778, 0.355, 23.036], [4.635, 9.105, 23.461], [7.074, 2.104, 23.406], [4.143, 8.792, 17.982], [6.82, 7.222, 19.234], [9.886, 5.602, 23.459], [1.776, 3.855, 21.451], [9.099, 9.664, 16.988], [8.442, 2.102, 21.935], [8.443, 5.603, 21.934], [4.633, 2.108, 23.462], [1.578, 0.458, 14.755], [1.287, 2.889, 15.4], [0.475, 5.356, 19.171], [9.553, 3.851, 21.65], [8.149, 2.094, 19.904], [3.193, 2.107, 21.934], [7.026, 0.354, 21.45], [0.286, 5.332, 16.533], [5.778, 3.856, 23.038], [9.322, 1.562, 18.437], [7.023, 3.856, 21.451], [8.2, 5.656, 19.753], [1.776, 0.357, 21.449], [9.554, 7.354, 21.647], [6.838, 6.998, 15.684], [5.599, 8.856, 19.462], [5.492, 5.496, 15.4], [6.136, 0.396, 19.577], [5.589, 2.335, 19.464], [4.304, 7.357, 21.648], [9.886, 9.102, 23.461], [9.409, 5.73, 17.786], [5.166, 7.747, 14.345], [1.664, 7.078, 19.314], [2.543, 9.047, 19.492], [1.293, 4.68, 15.307], [4.238, 0.282, 18.692], [7.74, 0.174, 16.25], [0.567, 2.332, 18.943], [2.905, 5.406, 15.448], [5.154, 9.326, 14.967], [7.842, 7.303, 13.607], [4.086, 5.931, 13.699], [5.378, 1.9, 14.488], [8.435, 4.56, 12.581], [3.211, 3.916, 17.779], [5.919, 3.871, 17.339], [5.482, 7.328, 17.288], [4.504, 2.138, 17.53], [4.137, 9.719, 16.26], [8.064, 5.375, 15.958], [5.404, 0.211, 13.653], [2.939, 2.169, 19.872], [7.777, 9.5, 13.227], [10.136, 1.281, 14.512]]}, "notes_on_the_results": {"known_limit": "Where our DFT code holds a lanthanide's 4f shell in the core, it uses pslibrary's PAW files with an added f projector. That projector was set by agreement with VASP, so a repeat in VASP isn't wholly independent. "}, "run_times": ["melt and quench of 2 cells with the learned potential PET-MAD, 64 runs (164 atoms): 3,037 to 5,929 s each on 4 vCPUs (AMD EPYC, Intel Xeon).", "r²SCAN relaxation in our DFT code, 127 runs (164 atoms): 94 to 840 s each on 16 vCPUs (AMD EPYC, Intel Xeon).", "HSE06 single point in our DFT code, 4 runs (164 atoms): 530 to 1,198 s each on 16 vCPUs (AMD EPYC, Intel Xeon)."]}